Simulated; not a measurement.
{"formula": "PtHg", "space_group": "P4/mmm", "property": "relaxed structure and ground state", "method": {"name": "r²SCAN+rVV10", "program": "dft", "spin_orbit_shift_from": {"band gap": "r²SCAN+rVV10+SOC", "formation energy": "r²SCAN+rVV10+SOC"}, "in_general": "The crystal is relaxed with density functional theory in a plane-wave PAW code, using r²SCAN+rVV10, with spin. That is r²SCAN, a meta-GGA functional, with the nonlocal rVV10 term for dispersion forces. DFT starts from a learned potential's guess (PET-MAD or PET-OMat) where that lies near the starting structure, and from the starting structure too where the guess goes far. A few collinear magnetic orders are tried wherever a moment survives, and the relaxation keeps the starting symmetry unless such an order lowers it. All this is at 0 K, for perfectly ordered crystals, without zero-point energy, spin–orbit coupling or a Hubbard U."}, "structure": {"cell": {"a": 2.985, "c": 3.886}, "sites": [["Pt", "1a", 0, 0, 0], ["Hg", "1d", 0.5, 0.5, 0.5]], "relaxed_in": "r²SCAN+rVV10", "starting_structure": "a measured one from the Crystallography Open Database", "before_relaxation": {"space_group": "P4/mmm", "cell": {"a": 2.971, "c": 3.825}, "sites": [["Pt", "1a", 0, 0, 0], ["Hg", "1d", 0.5, 0.5, 0.5]]}}, "values": {"volume_Å3_per_atom": 17.31, "density_g_per_cm3": 18.98, "formation_energy_eV_per_atom": -0.045, "cohesive_energy_eV_per_atom": 3.48, "band_gap_eV": 0.0, "formation_energy_with_spin_orbit_eV_per_atom": -0.047, "band_gap_with_spin_orbit_eV": 0.0, "magnetic_order": "none"}, "measured": ["Measured at an unlisted temperature: a = 2.971 Å and c = 3.825 Å (Monatshefte für Chemie 84, 692, 1953; COD 1523215). The relaxed volume is 2.5% larger."], "notes_on_the_results": {"notes": ["Relaxed PtHg: space group P4/mmm, 2 atoms in the primitive cell, 17.31 Å³ per atom, 18.98 g/cm³", "Neighbours: Pt has 8 Hg at 2.87 Å and 4 Pt at 2.98 Å [cuboctahedron]. Hg has 8 Pt at 2.87 Å and 4 Hg at 2.98 Å [cuboctahedron].", "Formation energy: −0.045 eV per atom, from fcc Pt (space group Fm-3m) and solid Hg (space group R-3m).", "Magnetism: no moments. No lower state came from starting with parallel spins.", "Band gap (r²SCAN+rVV10): none, so it is a metal. The density of states at the Fermi level, averaged over about 0.1 eV, is 0.25 per eV per atom.", "In r²SCAN+rVV10 it is a metal with spin–orbit coupling and without it. The coupling hardly changes the density of states at the Fermi level.", "In r²SCAN+rVV10 the coupling lowers the formation energy by 0.002 eV per atom, to −0.047."]}, "run_times": {"this_calculation": ["r²SCAN+rVV10 single point, 4 runs (2 atoms): from 5 s (1,536 k-points, light settings) to 7 s (1,536 k-points, spin-polarised, light settings) on 4 vCPUs, summing to 25 s.", "r²SCAN+rVV10 relaxation (2 atoms, 2,592 k-points, 6 steps): 10 s on 4 vCPUs (AMD EPYC).", "r²SCAN+rVV10 relaxation (2 atoms, 5,808 k-points, 6 steps): 8 s on 16 vCPUs (AMD EPYC).", "r²SCAN+rVV10 single point with band energies (2 atoms, 1,210 k-points, bands at 499 k-points): 7 s on 4 vCPUs (Intel Xeon).", "r²SCAN+rVV10 single point with density of states (2 atoms, 4,000 k-points): 10 s on 4 vCPUs (Intel Xeon).", "r²SCAN+rVV10+SOC single point with density of states (2 atoms, 4,000 k-points): 7 s on 16 vCPUs (AMD EPYC).", "Together these used 7.5 vCPU-minutes."]}}